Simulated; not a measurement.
{"material": "amorphous As₂₆Ge₂₆Ga₁₇Se₃₁", "family": "selector and phase-change alloys", "design": {"base": "As", "second": "Se", "second_percent": 31, "third": "Ga", "third_percent": 17, "fourth": "Ge", "fourth_percent": 26}, "nominal_atomic_percent": {"As": 26.0, "Ga": 17.0, "Ge": 26.0, "Se": 31.0}, "method": "One cell of this glass, which learned potentials quenched from the melt and DFT then relaxed. One cell's values scatter about the glass's. The melts were cooled under a load, which was chosen to bring six trial glasses near their measured densities. So fast a quench leaves more disorder than a real glass has, and the composition may really crystallise or unmix. VASP then calculated the cells in r²SCAN+rVV10 at one k-point, without spin. A cell counts as relaxed if no force is over 0.15 eV/Å. A learned potential proposes how the ions follow a strain or a field, and directions in which it slides are pinned. That can leave one cell's modulus a fifth too high. The moduli are Voigt's averages, an upper bound. Neighbours are counted within 0.4 Å of the sum of their covalent radii but not across four-membered rings, and their means are over the atoms. The mean bond length averages each kind of bond's median. The formation energy is from the elements' crystals and molecules, whose runs had their own cutoff and k-meshes, with no correction. The electrons' responses are plain r²SCAN's. The spectrum is of independent electrons on a finer mesh, with the empty bands raised by HSE06's shift. Tauc's line is fitted where α is 100,000 to 400,000 per cm. The index is at 1550 nm, from that spectrum alone. The index leaves out the defects' absorption, below the Tauc gap or under 0.25 eV in r²SCAN. A nearly gapless cell's index can be a fifth from the others'.", "check_against_measurements": {"summary": "Against measurements on chalcogenide films and glasses, this method's mean error, and its root-mean-square error in a change, were: density 3% low and 4% (32 cases, and 1 with no value); Young's modulus 14% low and 20% (32 cases); index 7% high and 11% (18 cases); dielectric constant κ 4% high and 24% (8 cases, and 2 with no value); Tauc gap 22% low and 29% (27 cases). Over amorphous materials of all sorts, they were 1% high and 2% for 50 bond lengths, and 1% high and 13% for 53 coordination numbers. Between like materials the Tauc gap did no better than predicting no change. There were too few cases to judge dielectric constant κ. No formation energy or thermal conductivity was compared.", "properties": {"density": {"bar": "met", "least_change_taken_as_resolved": "10%"}, "Young's modulus": {"bar": "missed, with an error in a change of 20%, against a bar of 13% and 44% for predicting no change", "least_change_taken_as_resolved": "22%"}, "refractive index": {"bar": "missed, with an error in a change of 11%, against a bar of 3.5% and 22% for predicting no change", "least_change_taken_as_resolved": "13%"}, "mean bond length": {"bar": "missed, with an error in a change of 2.7% among films, against a bar of 2% and 22% for predicting no change", "least_change_taken_as_resolved": "4%"}, "mean coordination number": {"bar": "missed, with an error in a change of 13% (15% among films), against a bar of 10% and 69% for predicting no change", "least_change_taken_as_resolved": "17%"}}, "failed": {"Tauc gap, between like materials": "an error in a change of 29%, against a bar of 9% and 24% for predicting no change"}}, "atoms_in_the_cell": {"As": 25, "Ga": 17, "Ge": 25, "Se": 30}, "density_g_per_cm3": 4.888, "youngs_modulus_gpa": 35.91, "mean_coordination": 3.32, "mean_bond_length_angstrom": 2.481, "formation_energy_ev_per_atom": -0.17, "bulk_modulus_gpa": 28.697, "shear_modulus_gpa": 13.903, "failures": [], "structure_from_the_learned_potential": {"cubic_cell_side_angstrom": 13.483, "positions_angstrom": {"As": [[3.47, 6.05, 7.599], [7.45, 1.879, 9.466], [9.922, 11.709, 9.868], [10.484, 9.374, 9.713], [5.508, 4.135, 10.917], [6.342, 1.323, 3.828], [11.76, 7.527, 6.673], [3.346, 5.13, 11.397], [6.617, 10.053, 10.144], [0.924, 8.73, 9.367], [13.396, 11.984, 4.836], [6.325, 2.954, 7.396], [6.902, 6.913, 8.251], [0.61, 7.306, 5.842], [0.15, 3.915, 13.332], [7.111, 5.855, 11.746], [8.719, 0.325, 6.195], [10.837, 0.317, 7.404], [1.42, 10.072, 12.533], [7.097, 12.949, 9.145], [12.091, 2.03, 6.147], [9.071, 8.76, 12.884], [11.816, 10.48, 3.75], [5.287, 12.686, 7.422], [4.284, 5.074, 3.731]], "Ga": [[11.556, 12.913, 11.294], [0.669, 1.869, 7.456], [5.166, 1.738, 1.581], [4.358, 1.474, 7.758], [3.553, 9.865, 4.598], [2.803, 4.664, 5.637], [10.472, 8.985, 5.168], [7.618, 4.477, 1.354], [11.341, 9.27, 12.114], [2.105, 13.038, 10.1], [3.917, 5.263, 0.275], [2.905, 9.094, 0.625], [0.438, 6.35, 13.226], [4.133, 10.459, 7.952], [11.53, 3.598, 1.05], [10.583, 6.532, 2.103], [12.43, 3.636, 11.239]], "Ge": [[8.493, 11.725, 4.898], [13.394, 8.463, 3.287], [12.756, 5.009, 8.417], [5.507, 4.944, 8.593], [9.813, 2.176, 8.81], [9.797, 11.477, 2.664], [5.912, 3.575, 4.858], [8.813, 1.554, 4.072], [12.469, 11.768, 7.132], [0.445, 11.963, 0.189], [12.341, 9.373, 8.194], [8.437, 10.752, 11.659], [12.477, 0.667, 4.044], [5.926, 0.107, 11.525], [8.169, 9.797, 1.553], [4.982, 8.126, 7.248], [9.549, 3.824, 4.707], [6.12, 7.683, 10.475], [10.709, 4.043, 7.174], [6.121, 12.594, 5.069], [5.111, 11.203, 11.699], [1.116, 6.666, 8.161], [0.063, 8.249, 11.644], [1.939, 13.124, 2.203], [10.404, 0.376, 2.707]], "Se": [[7.629, 5.034, 3.813], [0.497, 4.994, 5.219], [7.796, 12.505, 13.068], [0.712, 3.256, 9.433], [9.71, 5.198, 0.287], [0.637, 1.764, 2.811], [11.445, 4.564, 3.341], [2.219, 10.13, 6.537], [12.326, 7.835, 1.084], [1.037, 12.993, 7.903], [10.697, 1.87, 11.055], [1.894, 9.879, 2.767], [0.43, 0.126, 11.752], [3.501, 3.542, 2.007], [11.528, 11.5, 13.367], [7.091, 2.423, 0.365], [5.091, 9.962, 0.296], [3.139, 10.818, 10.203], [3.744, 7.472, 10.981], [11.352, 5.575, 10.29], [9.142, 7.971, 3.322], [8.8, 10.037, 6.523], [2.694, 2.201, 6.121], [6.175, 6.301, 0.482], [3.565, 0.427, 0.435], [10.751, 1.385, 0.648], [5.279, 8.24, 4.884], [3.602, 1.407, 10.042], [2.375, 6.798, 1.289], [4.426, 11.884, 3.626]]}}, "structure_relaxed_by_dft": {"cubic_cell_side_angstrom": 13.5, "positions_angstrom": {"As": [[3.475, 6.086, 7.595], [7.295, 1.278, 9.656], [9.92, 11.829, 9.973], [10.374, 9.471, 9.748], [5.691, 4.229, 10.881], [6.305, 1.369, 3.875], [11.726, 7.513, 6.729], [3.469, 5.123, 11.29], [6.668, 10.232, 10.132], [0.854, 8.818, 9.415], [13.424, 11.962, 4.835], [6.395, 2.977, 7.326], [6.934, 6.974, 8.224], [0.579, 7.383, 5.933], [0.101, 3.905, 13.328], [7.215, 5.998, 11.744], [8.824, 0.155, 6.206], [10.88, 0.244, 7.533], [1.41, 10.109, 12.446], [7.463, 12.821, 8.261], [12.031, 2.002, 6.246], [9.043, 8.834, 12.957], [11.813, 10.469, 3.74], [5.229, 12.704, 7.199], [4.222, 5.09, 3.724]], "Ga": [[11.629, 12.956, 11.384], [0.623, 1.852, 7.523], [5.259, 1.812, 1.608], [4.404, 1.529, 7.726], [3.599, 9.88, 4.505], [2.759, 4.672, 5.658], [10.491, 8.975, 5.192], [7.653, 4.588, 1.412], [11.316, 9.303, 12.083], [2.102, 13.067, 10.084], [3.945, 5.244, 0.191], [2.912, 9.104, 0.496], [0.38, 6.352, 13.24], [4.208, 10.462, 7.896], [11.502, 3.586, 1.056], [10.654, 6.511, 2.195], [12.386, 3.655, 11.234]], "Ge": [[8.442, 11.649, 4.829], [13.47, 8.489, 3.309], [12.835, 4.996, 8.416], [5.566, 4.973, 8.529], [9.601, 2.013, 8.984], [9.824, 11.525, 2.646], [5.827, 3.599, 4.916], [8.769, 1.662, 4.189], [12.468, 11.723, 7.099], [0.494, 11.959, 0.218], [12.267, 9.382, 8.26], [8.416, 10.873, 11.774], [12.49, 0.67, 4.141], [5.825, 0.196, 12.087], [8.159, 9.829, 1.616], [5.005, 8.135, 7.192], [9.564, 3.951, 4.836], [6.159, 7.814, 10.472], [10.664, 4.047, 7.384], [6.076, 12.58, 4.907], [5.095, 11.281, 11.667], [1.127, 6.714, 8.242], [0.002, 8.262, 11.667], [1.909, 13.13, 2.233], [10.396, 0.417, 2.824]], "Se": [[7.563, 5.063, 3.883], [0.462, 5.059, 5.258], [7.747, 12.542, 13.333], [0.73, 3.221, 9.51], [9.741, 5.271, 0.33], [0.608, 1.766, 2.859], [11.501, 4.495, 3.353], [2.293, 10.171, 6.455], [12.364, 7.828, 1.154], [0.996, 12.971, 7.914], [10.695, 1.868, 11.153], [1.936, 9.904, 2.675], [0.496, 0.153, 11.821], [3.503, 3.532, 1.972], [11.583, 11.505, 13.406], [7.245, 2.482, 0.486], [5.135, 9.841, 0.126], [3.196, 10.857, 10.141], [3.774, 7.513, 10.915], [11.306, 5.579, 10.252], [9.156, 7.928, 3.371], [8.714, 9.97, 6.482], [2.643, 2.21, 6.156], [6.193, 6.346, 0.437], [3.792, 0.348, 0.449], [10.709, 1.371, 0.72], [5.327, 8.249, 4.828], [3.674, 1.366, 10.019], [2.395, 6.805, 1.179], [4.511, 11.821, 3.381]]}}, "run_times": ["melt and quench on a learned NEP in LAMMPS, and an anneal on PET-MAD-S 1.6, 6 runs (97 to 103 atoms): 953 to 1,318 s each on 4 vCPUs (AMD EPYC).", "r²SCAN+rVV10 relaxation in VASP, 6 runs (97 to 103 atoms): 324 to 533 s each on 16 vCPUs (AMD EPYC, Intel Xeon).", "r²SCAN response to a field in VASP, 4 runs (97 to 103 atoms): 1,578 to 2,501 s each on 16 vCPUs (AMD EPYC).", "r²SCAN+rVV10 force constants in VASP, 4 runs (97 to 103 atoms): 523 to 663 s each on 16 vCPUs (AMD EPYC).", "r²SCAN+rVV10 elastic constants in VASP, 6 runs (97 to 103 atoms): 667 to 1,186 s each on 16 vCPUs (AMD EPYC, Intel Xeon).", "HSE06 levels in VASP, 4 runs (97 to 103 atoms): 158 to 192 s each on 16 vCPUs (AMD EPYC, Intel Xeon).", "r²SCAN optical spectrum in VASP, 4 runs (97 to 103 atoms): 503 to 621 s each on 16 vCPUs (AMD EPYC)."]}